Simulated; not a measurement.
{"formula": "Sc5Pt2As", "space_group": "I4/mcm", "property": "relaxed structure and formation energy", "method": {"name": "r²SCAN", "program": "dft", "known_error": "On alloys and other crystals with few anions or none in our tests, it missed measured formation enthalpies by 0.05 eV per atom and volumes by 1.5% on average. Its competing phases and elements may have used any of our builds. Put on one zero, their energies agreed within 0.13 meV per atom in nine of ten, but about one magnetic run in fifty ended in another state."}, "notes": ["The values with spin–orbit coupling rest on a further run, with no atom moved. All the others leave it out.", "The hull is built from a list of measured and predicted phases of these elements, in the same method. Most of those were relaxed by a learned potential and then loosely by DFT, which in a few left the potential's cell as it was.", "In our tests the cohesive energies of 22 transition metals missed by 0.4 eV per atom on average, and a compound carries its elements' errors in proportion.", "The states at the Fermi level are averaged over about 0.1 eV.", "A label such as Sc1 counts that element's sites, in the structure's order.", "The formation energy is relative to hcp Sc (ferromagnetic in r²SCAN, unlike the real metal; the moments lower that metal by about 40 meV per Sc atom), fcc Pt and black As (not its usual form).", "Our list of phases has no other structure of this formula, so none was compared."], "values": {"formation_energy_eV_per_atom": -1.098, "energy_above_hull_meV_per_atom": 86, "cohesive_energy_eV_per_atom": 5.39, "band_gap_eV": 0.0, "states_at_fermi_level_per_eV_per_atom": 0.66, "unenhanced_sommerfeld_coefficient_mJ_per_K2_per_mol_of_atoms": 1.56, "density_g_per_cm3": 7.15, "volume_Å3_per_atom": 20.03, "magnetic_order": "none", "formation_energy_with_spin_orbit_eV_per_atom": -1.097, "band_gap_with_spin_orbit_eV": 0.0, "states_at_fermi_level_with_spin_orbit_per_eV_per_atom": 0.65, "dimensions_of_bonding": 3, "is_polar": false, "nearest_neighbours_Å": {"Sc–Pt": 2.68, "Sc–As": 2.95}, "neighbours": {"Sc1": "4 Pt at 2.68 Å, 8 Sc at 3.27 Å and 2 As at 3.31 Å", "Sc2": "3 Pt (1 at 2.78 and 2 at 2.86 Å), 2 As at 2.95 Å and 6 Sc at 3.13 to 3.50 Å", "Pt": "8 Sc (2 at 2.68, 2 at 2.78 and 4 at 2.86 Å) and 1 Pt at 2.77 Å", "As": "10 Sc (8 at 2.95 and 2 at 3.31 Å)"}, "lowest_mixture_of_other_formulas": [{"formula": "Sc2Pt", "space_group": "Pnma", "share_of_atoms": 0.75, "formation_energy_eV_per_atom": -1.047, "structure_is_from": "the Materials Project"}, {"formula": "ScAs", "space_group": "Fm-3m", "share_of_atoms": 0.25, "formation_energy_eV_per_atom": -1.593, "structure_is_from": "the Materials Project"}], "energy_above_that_mixture_meV_per_atom": 86}, "structure": {"cell": {"a": 6.955, "c": 13.246}, "sites": [["Sc", "4c", 0, 0, 0], ["Sc", "16l", 0.159, 0.659, 0.1478], ["Pt", "8h", 0.3592, 0.8592, 0], ["As", "4a", 0, 0, 0.25]], "relaxed_in": "r²SCAN", "before_relaxation": {"source": "a guess, made by putting other elements into a structure that a learned potential had relaxed, and scaling its cell", "space_group": "I4/mcm", "cell": {"a": 7.134, "c": 12.52}, "sites": [["Sc", "4c", 0, 0, 0], ["Sc", "16l", 0.1554, 0.6554, 0.1406], ["Pt", "8h", 0.3597, 0.8597, 0], ["As", "4a", 0, 0, 0.25]]}}, "notes_on_the_results": {"notes": ["DFT reaches this structure both by itself and after a learned potential has taken the relaxation's first steps. No distortion of lower symmetry was looked for, except any that an order of spins or orbitals brings, so the crystal may be unstable against one.", "No lower state came from starting with parallel or opposed spins."]}, "run_times": {"relaxation_and_ground_state": ["The learned potential PET-MAD, first guess at the structure, which DFT may not use (16 atoms): 12 s on 4 vCPUs (AMD EPYC).", "r²SCAN single point, 9 runs (16 atoms): from 20 s (5×5×5 k-mesh, light settings) to 44 s (5×5×5 k-mesh, spin-polarised, light settings) on 4 vCPUs (Intel Xeon), summing to 4.9 min.", "r²SCAN single point, 5 runs (spin-polarised, light settings): from 17 s (16 atoms, 5×5×5 k-mesh) to 32 s (32 atoms, 64 k-points) on 16 vCPUs, summing to 2.2 min.", "r²SCAN relaxation, 4 runs (16 atoms): from 13 s (75 k-points, 7 steps) to 54 s (5×5×5 k-mesh, spin-polarised, 9 steps) on 16 vCPUs (Intel Xeon), summing to 2.1 min.", "r²SCAN single point with band energies (16 atoms, 147 k-points, bands at 90 k-points): 18 s on 16 vCPUs (Intel Xeon).", "r²SCAN single point with density of states (16 atoms, 75 k-points, 600-point k-mesh for the density of states): 19 s on 16 vCPUs (Intel Xeon).", "r²SCAN+SOC single point with density of states (16 atoms, 75 k-points, 600-point k-mesh for the density of states): 46 s on 16 vCPUs (Intel Xeon).", "Together these used 1.9 vCPU-hours."]}}